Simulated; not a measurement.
{"formula": "Sn4S5", "space_group": "I4/m", "property": "electric field gradients and quadrupole couplings", "method": {"name": "r²SCAN+rVV10", "program": "dft", "known_error": "In our tests on 74 crystals, 83 quadrupole couplings of various elements lay typically 10% from the measured ones, and within 25% four times in five, though small ones can be far off."}, "notes": ["The gradients are for atoms at rest. Vzz is the tensor's principal value of largest size. A coupling is the size of eQVzz/h, for the isotope's tabulated quadrupole moment Q (Stone, IAEA, INDC(NDS)-0833, 2021). A site's number counts its element's sites in the structure's order.", "Spin–orbit coupling is left out, which can move the gradients at and beside Sn. In our tests it moved some heavy elements' by next to nothing, and Bi's in Bi₂Se₃ by over half."], "caution": "Some of these results are doubtful; see the notes after them.", "structure": {"cell": {"a": 8.82, "c": 5.563}, "sites": [["Sn", "8h", 0.0942, 0.2928, 0], ["S", "2a", 0, 0, 0], ["S", "8h", 0.191, 0.5992, 0]], "relaxed_in": "r²SCAN+rVV10", "starting_structure": "a calculated one from the Alexandria database"}, "values": {"sites": {"Sn": {"Vzz_1e21_V_per_m2": 3.18, "asymmetry": 0.62}, "S1": {"Vzz_1e21_V_per_m2": -15.7, "asymmetry": 0.0, "Vzz_axis": "along c", "isotope": "33S", "quadrupole_coupling_size_MHz": 26.4, "highest_NQR_line_MHz": 13.2}, "S2": {"Vzz_1e21_V_per_m2": -4.63, "asymmetry": 0.27, "Vzz_axis": "at right angles to c", "isotope": "33S", "quadrupole_coupling_size_MHz": 7.78, "highest_NQR_line_MHz": 3.94}}}, "ground_state": {"method": "r²SCAN+rVV10", "program": "dft", "energy_above_hull_meV_per_atom": 105, "magnetic_order": "none"}, "notes_on_the_results": {"notes": ["By Löwdin's projections, S1's p orbital along the axis of Vzz holds 1.84 electrons, and the two across it 1.40 each on average; S2's p orbital along the axis of Vzz holds 1.59 electrons, and the two across it 1.49 each on average. These counts move charge from anions to cations, so they compare only between sites with like neighbours, and to about 0.03 electron. In our tests such counts followed large changes of a gradient, but not always those of about 10%.", "At Sn, a coarser mesh of k-points may change the gradient by up to a quarter, or by 0.04 × 10²¹ V/m² where it is small."]}, "run_times": {"this_property": ["r²SCAN+rVV10 single point with electric field gradients, 2 runs (9 atoms): 9 s (864 k-points) and 16 s (2,048 k-points) on 16 vCPUs (AMD EPYC).", "r²SCAN+rVV10 single point (9 atoms, 384 k-points): 9 s on 16 vCPUs (AMD EPYC).", "Together these used 9.1 vCPU-minutes."]}}